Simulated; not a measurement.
{"formula": "Ag3GaBr2F6", "space_group": "C2/m", "property": "band gap", "method": {"name": "HSE06, without phonons or spin–orbit coupling", "program": "dft", "known_error": "In our tests HSE06 left no gap in two magnets that are measured to have one of about 1 eV or more."}, "notes": ["The calculation keeps the crystal's symmetry, so it could miss a gap that needs orbitals or charges to order, or atoms to pair.", "The remaining notes are on the crystal's structure and ground state.", "Without a U, r²SCAN can turn an insulating oxide or halide with moments into a metal.", "r²SCAN can give a metal moments that are too large, or that the real one lacks, and can choose the wrong order."], "structure": {"cell": {"a": 12.205, "b": 6.147, "c": 5.25, "beta": 93.12}, "sites": [["Ag", "2a", 0, 0, 0], ["Ag", "4f", 0.25, 0.25, 0.5], ["Ga", "2d", 0, 0.5, 0.5], ["Br", "4i", 0.1964, 0, 0.8661], ["F", "4i", 0.3704, 0, 0.2954], ["F", "8j", 0.0656, 0.2741, 0.3027]], "relaxed_in": "r²SCAN", "starting_structure": "a calculated one from the Alexandria database"}, "values": {"band_gap_eV": 0.0, "sizes_of_the_largest_moments_within_atomic_spheres_μB": {"Ag": 0.37, "Br": 0.12}}, "ground_state": {"method": "r²SCAN", "program": "dft", "energy_above_hull_meV_per_atom": 54, "band_gap_eV": 0.0, "magnetic_order": "antiferromagnetic"}, "run_times": {"this_property": ["HSE06 single point with band energies, 2 runs (24 atoms, 50 k-points, bands at 14 k-points, spin-polarised): 2.1 to 2.3 min each on 32 vCPUs (Intel Xeon).", "PBEsol+U single point, 2 runs (24 atoms, 8 k-points, spin-polarised): 16 to 17 s each on 4 vCPUs (Intel Xeon).", "PBEsol+U search for the lowest filling of the orbitals (24 atoms, 8 k-points, spin-polarised, light settings): 35 s on 4 vCPUs (Intel Xeon).", "Together these used 2.5 vCPU-hours."]}}